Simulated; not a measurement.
{"material": "LaIr₅ on AlN(0001)", "family": "contacts to nitride semiconductors", "design": {"semiconductor": "AlN", "face": "(0001)", "contact": "LaIr5"}, "name": "LaIr₅ on AlN(0001)", "semiconductor": "AlN", "semiconductor_face": "(0001)", "contact": "LaIr5", "contact_structure": "relaxed from COD 1523280", "contact_space_group": "P6/mmm", "spin": "none, so any magnetic order is left out", "terminating_element": null, "segregated_element": null, "method": "Periodic cells of alternating semiconductor and contact, each with two interfaces and its own orientation of the contact, which takes the strain. The learned potential PET-MAD chose each cell's endings and arrangement. Our DFT code then relaxed all but the semiconductor's middle in r²SCAN (PAW, 480 eV). A barrier joins r²SCAN's Fermi level to the bulk's HSE06 band edges through the electrostatic potential in that middle, with spin–orbit coupling in the valence edge. It is the named face's, and the interface energy is the mean of that face's and the opposite one's. The interface energy is against the bulk semiconductor and the strained contact, whose strain energy is the learned potential's, at the chemical potentials given, which are in the middle of any range that is left free, and against the pure element for any added atoms. That with no reservoir has each cell at the potentials that favour it least, of those that the two crystals allow. A relaxation has settled once its forces are under 0.12 eV/Å and the next step promises under 0.03 eV, or once they are under 0.35 eV/Å and two steps have gained under 0.03 eV.", "check_against_measurements": {"summary": "This method failed its comparison with measurements on such contacts. Against published electron barriers of 13 contacts on GaN and AlN, it was 1.16 eV off (root mean square), though studies of n-type and p-type layers differ by more than that among themselves. Within one study, the difference between two contacts was 1.00 eV off, which is worse than the 0.42 eV of predicting none. AlGaN₂, BN, most compounds and interface energies are unchecked. That comparison came before the search was made to favour stoichiometric faces, and a rerun of most of its cases was still worse than predicting none. The calculated gaps of GaN and AlN are 3.15 and 5.61 eV, against a measured 3.43 (Liu et al., MRS Proceedings) and 6.02 (Physical Review B 82, 075208, 2010). So these values are this method's, and aren't known to be a real contact's.", "properties": {}}, "notes": ["with one cell, the barrier is that of the arrangement found, and another search could give a different one", "on this polar face the barrier is rough, as the potential's slope in the semiconductor's middle is followed in a straight line to the face", "every interface is clean and at 0 K; the search lets the outer 3 to 4 Å of each crystal mix, which for a reactive metal can take up most or all of the contact, as that may be only 11 Å thick", "the search is short and can miss the lowest arrangement, and the barriers have no image lowering or band bending", "the k-mesh is shifted to leave out the zone's centre, so states at a band's very edge aren't sampled; a negative barrier means that the Fermi level lies in the band, and its size is rough", "VASP supplied the band edges' small steps from the k-mesh to the true extrema, and the spin–orbit shift", "in choosing the cells, any more or less N than a stoichiometric face has was priced at whichever end of the semiconductor's range of chemical potentials favours it least", "the search could add or remove outer atoms, so the element that meets the contact needn't be the one that usually ends this face"], "electron_barrier_eV": 3.11, "hole_barrier_eV": 2.5, "hse06_band_gap_eV": 5.61, "interface_energy_J_per_m2": 1.32, "interface_energy_with_no_reservoir_J_per_m2": 1.98, "values_are": "means over the cells", "cells_without_a_result": 0, "barrier_standard_error_eV": 0.27, "barrier_standard_error_is": "from the 0.27 eV by which such a contact's cells usually scatter", "chemical_potentials_against_the_elements_eV": {"Al": -1.63, "N": -1.63, "La": -0.94, "Ir": -0.19}, "cells": [{"contact_face": "(0001)", "contact_strains_percent": [0.5, 0.5], "area_angstrom2": 25.1, "formula": "Al27Ir19La6N27", "electron_barrier_eV": 3.11, "hole_barrier_eV": 2.5, "interface_energy_J_per_m2": 1.32, "rough_electron_barrier_at_the_opposite_face_eV": 3.0, "k_mesh": [6, 6, 1], "largest_force_eV_per_angstrom": 0.072, "relaxation_settled": true, "thickest_mixed_layer_angstrom": 0.0, "contact_atoms": 25, "contact_atoms_over_3.6_angstrom_from_the_semiconductors": 19, "structure_from_the_learned_potential": {"lattice_angstrom": [[0.0, 5.38, 0.0], [-4.659, -2.69, 0.0], [-0.214, 3.397, 40.723]], "species": ["Ir", "Ir", "Ir", "La", "Ir", "La", "N", "N", "N", "Al", "Al", "Al", "N", "N", "N", "Al", "Al", "Al", "N", "N", "N", "Al", "Al", "Al", "N", "N", "N", "Al", "Al", "Al", "N", "N", "N", "Al", "Al", "Al", "N", "N", "N", "Al", "Al", "Al", "N", "N", "N", "Al", "Al", "Al", "N", "N", "N", "Al", "Al", "Al", "N", "N", "N", "Al", "Al", "Al", "Ir", "Ir", "Ir", "La", "Ir", "Ir", "Ir", "Ir", "Ir", "La", "Ir", "Ir", "La", "Ir", "Ir", "Ir", "Ir", "Ir", "La"], "cartesian_positions_angstrom": [[-0.643, 0.47, -14.832], [-2.999, 1.822, -14.988], [-3.009, -0.903, -14.724], [-0.654, 3.206, -13.32], [-3.917, 2.972, -12.516], [-2.108, 0.657, -12.135], [-0.013, 0.01, -10.385], [-1.566, 2.657, -10.353], [-3.082, 0.019, -10.124], [-4.657, -0.885, -9.711], [-1.538, 4.408, -9.646], [-3.131, 1.847, -9.614], [-0.015, 1.776, -7.789], [-1.525, 4.468, -7.769], [-3.116, 1.819, -7.747], [-3.109, -0.006, -7.213], [-1.544, 2.682, -7.158], [-0.004, 0.009, -7.144], [-3.105, -0.004, -5.3], [-0.003, 0.002, -5.261], [-1.55, 2.688, -5.27], [0.004, 1.796, -4.676], [-1.558, 4.483, -4.678], [-3.105, 1.787, -4.682], [0.0, 1.793, -2.781], [-1.553, 4.483, -2.781], [-3.106, 1.793, -2.781], [-3.106, 0.0, -2.193], [0.0, 0.0, -2.193], [-1.553, 2.69, -2.193], [-3.106, 0.0, -0.294], [0.0, 0.0, -0.294], [-1.553, 2.69, -0.294], [0.0, 1.793, 0.294], [-1.553, 4.483, 0.294], [-3.106, 1.793, 0.294], [0.0, 1.793, 2.193], [-1.553, 4.483, 2.193], [-3.106, 1.793, 2.193], [-3.106, 0.0, 2.781], [0.0, 0.0, 2.781], [-1.553, 2.69, 2.781], [-3.106, -0.001, 4.685], [0.003, -0.0, 4.686], [-1.55, 2.686, 4.691], [0.004, 1.79, 5.267], [-1.552, 4.485, 5.26], [-3.106, 1.791, 5.264], [-1.564, 4.494, 7.17], [-3.106, 1.794, 7.178], [0.008, 1.8, 7.183], [-4.666, 2.69, 7.746], [-3.106, 0.008, 7.753], [-1.549, 2.702, 7.729], [-4.681, 2.671, 9.655], [-3.122, 0.013, 9.708], [-1.537, 2.717, 9.623], [-3.098, 1.851, 10.248], [-0.033, 1.767, 10.282], [-1.559, -0.909, 10.283], [-0.523, 1.45, 12.718], [-2.791, 2.802, 12.596], [-2.871, 0.088, 12.253], [-0.532, 4.158, 14.201], [1.199, 1.644, 14.607], [-2.336, 1.219, 14.604], [-2.991, 0.166, 16.973], [-2.917, 2.84, 16.629], [-0.607, 1.525, 16.434], [-0.66, 4.356, 17.965], [-2.967, 3.73, 19.222], [1.232, 3.655, 19.572], [-0.873, 6.924, 19.466], [-3.26, 2.597, 21.593], [-3.227, 5.216, 21.841], [-0.908, 3.968, 21.464], [-2.361, 3.71, 23.801], [0.561, 4.004, 23.729], [-0.915, 6.551, 23.547]]}, "structure_relaxed_in_r2scan": {"lattice_angstrom": [[0.0, 5.38, 0.0], [-4.659, -2.69, 0.0], [-0.043, 3.563, 40.834]], "species": ["Ir", "Ir", "Ir", "La", "Ir", "La", "N", "N", "N", "Al", "Al", "Al", "N", "N", "N", "Al", "Al", "Al", "N", "N", "N", "Al", "Al", "Al", "N", "N", "N", "Al", "Al", "Al", "N", "N", "N", "Al", "Al", "Al", "N", "N", "N", "Al", "Al", "Al", "N", "N", "N", "Al", "Al", "Al", "N", "N", "N", "Al", "Al", "Al", "N", "N", "N", "Al", "Al", "Al", "Ir", "Ir", "Ir", "La", "Ir", "Ir", "Ir", "Ir", "Ir", "La", "Ir", "Ir", "La", "Ir", "Ir", "Ir", "Ir", "Ir", "La"], "cartesian_positions_angstrom": [[-0.6, 0.39, -14.799], [-2.922, 1.773, -14.969], [-2.937, -0.94, -14.894], [-0.588, 3.145, -13.367], [-3.817, 3.028, -12.547], [-2.048, 0.601, -12.112], [-0.012, 0.015, -10.369], [-1.568, 2.662, -10.325], [-3.082, 0.018, -10.097], [-4.658, -0.885, -9.708], [-1.531, 4.41, -9.63], [-3.137, 1.85, -9.623], [-0.014, 1.78, -7.775], [-1.525, 4.47, -7.747], [-3.114, 1.821, -7.738], [-3.108, -0.003, -7.214], [-1.544, 2.682, -7.156], [-0.001, 0.012, -7.144], [-3.105, -0.0, -5.293], [-0.001, 0.003, -5.255], [-1.55, 2.688, -5.262], [0.006, 1.798, -4.678], [-1.557, 4.484, -4.682], [-3.105, 1.789, -4.683], [0.0, 1.793, -2.781], [-1.553, 4.483, -2.781], [-3.106, 1.793, -2.781], [-3.106, 0.0, -2.193], [0.0, 0.0, -2.193], [-1.553, 2.69, -2.193], [-3.106, 0.0, -0.294], [0.0, 0.0, -0.294], [-1.553, 2.69, -0.294], [0.0, 1.793, 0.294], [-1.553, 4.483, 0.294], [-3.106, 1.793, 0.294], [0.0, 1.793, 2.193], [-1.553, 4.483, 2.193], [-3.106, 1.793, 2.193], [-3.106, 0.0, 2.781], [0.0, 0.0, 2.781], [-1.553, 2.69, 2.781], [-3.114, -0.0, 4.677], [-0.007, -0.002, 4.68], [-1.56, 2.687, 4.682], [-0.005, 1.79, 5.272], [-1.564, 4.483, 5.269], [-3.114, 1.79, 5.274], [-1.575, 4.485, 7.165], [-3.119, 1.787, 7.177], [-0.007, 1.787, 7.171], [-4.68, 2.681, 7.765], [-3.123, -0.003, 7.771], [-1.559, 2.692, 7.754], [-4.7, 2.661, 9.656], [-3.145, 0.003, 9.701], [-1.549, 2.702, 9.636], [-3.11, 1.837, 10.278], [-0.047, 1.752, 10.318], [-1.586, -0.912, 10.29], [-0.6, 1.403, 12.748], [-2.938, 2.702, 12.643], [-2.922, 0.017, 12.354], [-0.629, 4.079, 14.167], [1.167, 1.574, 14.677], [-2.438, 1.176, 14.669], [-3.003, 0.048, 17.018], [-2.98, 2.734, 16.8], [-0.652, 1.406, 16.495], [-0.672, 4.12, 17.722], [-2.79, 3.989, 19.429], [1.371, 3.997, 19.476], [-0.695, 6.749, 19.997], [-2.982, 2.668, 21.793], [-2.996, 5.353, 21.757], [-0.678, 4.038, 21.502], [-1.99, 3.992, 23.838], [0.642, 4.01, 23.788], [-0.655, 6.691, 23.707]]}}], "notes_on_the_results": {"notes": ["the search could add or remove atoms at the chemical potentials given, as if from a reservoir, and the interface energy includes what that gained; had the two crystals been their only source, with pure elements left over, the same cells would give 1.98 J/m², or less if those elements reacted in turn"]}, "run_times": ["structure search with the learned potential PET-MAD (79 atoms): 620 s on 16 vCPUs (AMD EPYC).", "r²SCAN relaxation in our DFT code (79 atoms): 226 s on 16 vCPUs (AMD EPYC).", "r²SCAN single point in our DFT code (79 atoms): 369 s on 16 vCPUs (Intel Xeon)."]}